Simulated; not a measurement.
{"formula": "BaMn2Ga9", "space_group": "P6/mmm", "property": "electric field gradients and quadrupole couplings", "method": {"name": "r²SCAN", "program": "dft", "known_error": "In our tests on 74 crystals, none a known magnet or with a U, 83 quadrupole couplings lay typically 10% from the measured ones, but small ones can be far off, and in four salts with nearly degenerate d orbitals Fe's Mössbauer splittings were mostly 1.6 to 3 times too large."}, "notes": ["The gradients are for atoms at rest. Vzz is the tensor's principal value of largest size. A coupling is the size of eQVzz/h, for the isotope's tabulated quadrupole moment Q (Stone, IAEA, INDC(NDS)-0833, 2021). A site's number counts its element's sites in the structure's order.", "The gradients are those of the magnetic state, whose order, uneven filling of the orbitals or slight distortion can give a site a gradient or an asymmetry that the structure's symmetry forbids. Where it makes a site's atoms differ, the largest is given. An NQR line leaves out the hyperfine field of that order, which would split it.", "The remaining notes are on the crystal's structure and ground state.", "r²SCAN can give a metal moments that are too large, or that the real one lacks, and can choose the wrong order."], "caution": "Some of these results are doubtful; see the notes after them.", "values": {"sites": {"Ba": {"Vzz_1e21_V_per_m2": 0.79, "asymmetry": 0.0, "isotope": "137Ba", "quadrupole_coupling_size_MHz": 4.5, "highest_NQR_line_MHz": 2.25}, "Mn": {"Vzz_1e21_V_per_m2": 3.51, "asymmetry": 0.0, "isotope": "55Mn", "quadrupole_coupling_size_MHz": 28.0, "highest_NQR_line_MHz": 8.39}, "Ga1": {"Vzz_1e21_V_per_m2": -16.9, "asymmetry": 0.21, "Vzz_axis": "at right angles to c (towards a neighbouring Mn)", "isotope": "69Ga", "quadrupole_coupling_size_MHz": 69.7, "highest_NQR_line_MHz": 35.1}, "Ga2": {"Vzz_1e21_V_per_m2": 5.23, "asymmetry": 0.31, "Vzz_axis": "at right angles to c", "isotope": "69Ga", "quadrupole_coupling_size_MHz": 21.6, "highest_NQR_line_MHz": 11.0}}}, "structure": {"cell": {"a": 8.14, "c": 3.932}, "sites": [["Ba", "1a", 0, 0, 0], ["Mn", "2c", "1/3", "2/3", 0], ["Ga", "3f", 0.5, 0, 0], ["Ga", "6m", 0.2098, 0.4196, 0.5]], "relaxed_in": "r²SCAN", "starting_structure": "a calculated one, made by putting other elements into a structure from the Materials Project or the Crystallography Open Database and relaxing it with the learned potential PET-OMat"}, "ground_state": {"method": "r²SCAN", "program": "dft", "energy_above_hull_meV_per_atom": 86, "magnetic_order": "antiferromagnetic"}, "notes_on_the_results": {"notes": ["By Löwdin's projections, Ga1's p orbital along the axis of Vzz holds 0.89 electrons, and the two across it 0.60 each on average; Ga2's p orbital along the axis of Vzz holds 0.60 electrons, and the two across it 0.71 each on average. These counts move charge from anions to cations, so they compare only between sites with like neighbours, and to about 0.03 electron. In our tests such counts followed large changes of a gradient, but not always those of about 10%.", "At Ba and Mn, a coarser mesh of k-points may change the gradient by up to a quarter, or by 0.04 × 10²¹ V/m² where it is small."]}, "run_times": {"this_property": ["r²SCAN single point with electric field gradients, 2 runs (12 atoms, spin-polarised): 47 s (468 k-points) and 73 s (1,024 k-points) on 16 vCPUs (AMD EPYC).", "r²SCAN single point (12 atoms, 468 k-points, spin-polarised): 55 s on 16 vCPUs (AMD EPYC).", "Together these used 47 vCPU-minutes."]}}